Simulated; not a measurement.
{"formula": "Co2TiGe", "space_group": "P6_3/mmc", "property": "Bader charges", "method": {"name": "r²SCAN, with Bader's analysis of the density", "program": "our DFT code", "known_error": "In our tests on over 100 crystals, our DFT code's and VASP's mean charges of an element differed by 0.01 e in the median, and by about 0.3 e at most, in perchlorates, where our DFT code's match a calculation with all the electrons."}, "notes": ["A Bader charge is not an oxidation state: in a salt it's usually smaller, and in an alloy it also counts how the atoms share the space.", "Our own script averages the atoms' charges, and gives any maximum of the density on a bond between two like atoms of a non-metal or metalloid to those atoms.", "Electrons between the atoms, as in an electride, count as an atom's unless the density has a maximum there.", "The remaining notes are on the crystal's structure and ground state.", "r²SCAN puts the magnetic metals Cr, Fe and Co too low in energy beside many of their compounds, so one that has been made can seem unstable, most of all where that element is among its competing phases.", "r²SCAN can give a metal moments that are too large, or that the real one lacks, and can choose the wrong order."], "caution": "The crystal's structure or ground state is in some doubt; see the notes after the results.", "structure": {"cell": {"a": 3.964, "c": 7.661}, "sites": [["Co", "4f", "1/3", "2/3", 0.5971], ["Ti", "2c", "1/3", "2/3", 0.25], ["Ge", "2a", 0, 0, 0]], "relaxed_in": "r²SCAN", "starting_structure": "a calculated one from the Open Quantum Materials Database"}, "values": {"mean_charges_e": {"Co": -0.58, "Ti": 1.44, "Ge": -0.29}, "mean_basin_volumes_Å3": {"Co": 13.3, "Ti": 9.8, "Ge": 15.7}}, "ground_state": {"method": "r²SCAN", "program": "our DFT code", "energy_above_hull_meV_per_atom": 159, "magnetic_order": "antiferromagnetic"}, "notes_on_the_results": {"notes": ["The remaining notes are on the crystal's structure and ground state.", "The crystal lies 159 meV per atom above another structure of this formula, one from the Materials Project in space group Fm-3m.", "In its magnetic order, a distortion strains the crystal by up to 0.6% and shifts atoms by up to 0.02 Å, which is averaged out in the structure that is given."]}, "run_times": {"this_property": ["Our DFT code, r²SCAN single point with Bader charges (16 atoms, 450 k-points, spin-polarised): 96 s on 16 vCPUs (Intel Xeon)."]}}